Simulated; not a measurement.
{"formula": "CrUS3", "space_group": "Pnma", "property": "electric field gradients and quadrupole couplings", "method": {"name": "r²SCAN", "program": "dft", "known_error": "In our tests on 74 crystals, none a known magnet or with a U, 83 quadrupole couplings lay typically 10% from the measured ones, but small ones can be far off, and in four salts with nearly degenerate d orbitals Fe's Mössbauer splittings were mostly 1.6 to 3 times too large."}, "notes": ["The gradients are for atoms at rest. Vzz is the tensor's principal value of largest size. A coupling is the size of eQVzz/h, for the isotope's tabulated quadrupole moment Q (Stone, IAEA, INDC(NDS)-0833, 2021). A site's number counts its element's sites in the structure's order.", "Spin–orbit coupling is left out, which can move the gradients at and beside U. In our tests it moved some heavy elements' by next to nothing, and Bi's in Bi₂Se₃ by over half.", "The gradients are those of the magnetic state, whose order, uneven filling of the orbitals or slight distortion can give a site a gradient or an asymmetry that the structure's symmetry forbids. Where it makes a site's atoms differ, the largest is given. An NQR line leaves out the hyperfine field of that order, which would split it.", "The remaining notes are on the crystal's structure and ground state.", "A partly filled 5f shell has several states in r²SCAN, and a calculation can end in one that is up to 0.1 eV per atom above the lowest, with another gap and another ranking of the magnetic orders.", "The ground state's moments on uranium are the spins alone, without the orbital moments that spin–orbit coupling brings. The real moments on uranium, and their order, may be quite different, or they may vanish.", "r²SCAN puts the filled 5f levels of uranium too high and the empty ones too low, which can close a gap, and then makes its magnetic order unreliable.", "Without a U, r²SCAN can turn an insulating sulfide or selenide with moments into a metal, as r²SCAN did GaV₄S₈ in our tests, though most such metals had no gap in HSE06 either.", "r²SCAN can give a metal moments that are too large, or that the real one lacks, and can choose the wrong order."], "caution": "Some of these results are doubtful; see the notes after them.", "structure": {"cell": {"a": 7.094, "b": 8.977, "c": 6.215}, "sites": [["Cr", "4a", 0, 0, 0], ["U", "4c", 0.1134, 0.25, 0.4524], ["S", "4c", 0.464, 0.25, 0.6328], ["S", "8d", 0.1816, 0.5569, 0.6716]], "relaxed_in": "r²SCAN", "starting_structure": "a measured one from the Crystallography Open Database"}, "values": {"sites": {"Cr": {"Vzz_1e21_V_per_m2": 0.94, "asymmetry": 0.07, "isotope": "53Cr", "quadrupole_coupling_size_MHz": 3.42, "highest_NQR_line_MHz": 1.71}, "U": {"Vzz_1e21_V_per_m2": null}, "S1": {"Vzz_1e21_V_per_m2": 3.77, "asymmetry": 0.8, "Vzz_axis": "along b", "isotope": "33S", "quadrupole_coupling_size_MHz": 6.33, "highest_NQR_line_MHz": 3.49}, "S2": {"Vzz_1e21_V_per_m2": 5.75, "asymmetry": 0.38, "Vzz_axis": "at 24° to its shortest bond (to Cr)", "isotope": "33S", "quadrupole_coupling_size_MHz": 9.65, "highest_NQR_line_MHz": 4.94}}}, "ground_state": {"method": "r²SCAN", "program": "dft", "energy_above_hull_meV_per_atom": 0, "magnetic_order": "ferromagnetic"}, "notes_on_the_results": {"notes": ["In 10²¹ V/m², Vzz comes out as −17.2 (asymmetry 0.30) at U. That isn't given as a value, since the f shell may be partly filled, and this calculation can't be relied on for which of its orbitals are filled.", "By Löwdin's projections, S1's p orbital along the axis of Vzz holds 1.52 electrons, and the two across it 1.56 each on average; S2's p orbital along the axis of Vzz holds 1.50 electrons, and the two across it 1.57 each on average. These counts move charge from anions to cations, so they compare only between sites with like neighbours, and to about 0.03 electron. In our tests an imbalance of under 0.2 electron followed the gradient poorly.", "At Cr, a coarser mesh of k-points may change the gradient by up to a quarter, or by 0.04 × 10²¹ V/m² where it is small."]}, "run_times": {"this_property": ["r²SCAN single point with electric field gradients, 2 runs (20 atoms, spin-polarised): 2.4 min (240 k-points) and 3.2 min (480 k-points) on 16 vCPUs (AMD EPYC).", "r²SCAN single point (20 atoms, 240 k-points, spin-polarised): 2.5 min on 16 vCPUs (AMD EPYC).", "Together these used 2.2 vCPU-hours."]}}